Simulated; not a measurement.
{"fragment": "C", "formula": "C", "covered_by": "N*, 4 in the cell, or 4.0 a nm²", "face": "Rh(111)", "about": "Part of a network of reactions for the thermal atomic layer deposition of Rh on itself. The slab was cut from the crystal at rev-vdW-DF2's lattice (a = 3.811 Å), and is 6.6 Å thick, with its lowest 50% of atoms held. In rev-vdW-DF2's tests of this slab with Cl, CO and an adatom, a finer k-mesh than the energies' moved an energy of adsorption by up to 0.01 eV (0.6%), a wider cell (where the site was the same) by 0.04 eV (2.1%), and more held layers by 0.06 eV (3.0%), where the percentages are of those energies' mean size. The clean slab has no moment in rev-vdW-DF2, but r²SCAN+rVV10 has a magnetic state that is 3 meV an atom lower, which isn't used.", "method": "Plane-wave PAW DFT in our DFT code. rev-vdW-DF2 made the structures and vibrations, from starts that learned potentials proposed, and r²SCAN+rVV10, optB88-vdW and RPBE are single points on those structures. optB88-vdW is close kin to rev-vdW-DF2, so their agreement shows little. RPBE has no dispersion, so it binds large fragments too weakly, to the slab and to each other. A star marks what is adsorbed. Energies are electronic, with no zero-point energy unless they say so. PET-MAD ran with D3 dispersion. The slab is Rh64, with its lowest 32 atoms held, in a cell of 1.01 nm² by 20 Å, with a dipole correction. Its k-mesh is 2×2 shifted for structures and 3×3 shifted for energies, which are extrapolated from a Gaussian smearing of 0.2 eV. Each energy had a search for lower electronic states. rev-vdW-DF2's also tested for a magnet, and the other methods have spin only where it found one. In a bond or a structure the slab's atoms are marked (s) and the layer's (l), and z is from the slab's highest atom under the layer alone. Atoms count as bonded within 1.22 times the sum of their covalent radii plus 0.1 Å, and hollows of different stacking aren't told apart. Wavenumbers are with the slab held still, so by the reduced mass the stretch of a bond to one of its atoms is too low, by up to about half where that atom is much the lighter. The layer is held still too, so the stretch of a heavy atom's bond to one of its light atoms can be several times too low. The layer's copies are spectators, and whatever the equation names is added to them. Every structure has that same count, which stay whole on the slab but are arranged anew, and its energy is taken against the layer alone, as its own search arranged it, which needn't be the lowest way. What is added can squeeze the spectators into the rest of a small cell, which can cost more than on a wide face at this coverage. Only a metal atom that is added, bare or in a complex, may bond to spectators, and not if one of its ligands is their like. Any other bond to one counts as another species, and so as another step. Whether such a layer would form, or last at a process's temperature, isn't tested here.", "the_layer_alone_in_rev-vdW-DF2": {"copies_by_their_bonds": {"N to 3 Rh": 4}}, "known_errors": ["Against 9 binding energies of H, O and small molecules on Ru, Rh and Ir, derived from measurements, the mean absolute error was 0.33 eV (29% of the mean size) in rev-vdW-DF2, 0.49 (43%) in r²SCAN+rVV10, 0.33 (29%) in optB88-vdW and 0.29 (25%) in RPBE. In rev-vdW-DF2, all of them were too strong. RPBE's error is mostly that of NH₃ and two alkanes, which it binds too weakly or not at all. In rev-vdW-DF2, 7 differences between them of over 0.2 eV (0.61 on average) were 25% off, and 100% had the right sign. So rev-vdW-DF2 missed our pass mark (0.2 eV and 25%, with differences under 50% off and 85% right in sign). Trends between faces are barely tested. No measured case had a halogen, a precursor or a large ligand, or was on Mo or a compound.", "That check is of clean faces. Among spectators only two values were checked, water's binding among O on Ru and CO's barrier to burning among O on Rh (with 0.44 of a layer, against the measured 0.5), and the mean absolute error was 0.18 eV (20% of the mean size) in rev-vdW-DF2, 0.33 (37%) in r²SCAN+rVV10, 0.18 (21%) in optB88-vdW and 0.27 (30%) in RPBE. These are too few for a pass.", "A lower arrangement may exist. A fragment that is no step's reactant has seldom had such a start.", "Of 161 random states and tops on covered faces, a search twice as long from another seed found one lower by over 0.1 eV for 29 (18%), by 1.12 eV at most, and only a higher one for 25. It found one for 1 of the 2 that had none.", "In 14 random cases with no spin in the narrower cells, VASP's r²SCAN+rVV10 gave the saddles' heights over their two ends within 0.008 eV of this program's on average (1.0% of their mean size), and 0.04 eV at worst."], "search": "The learned potential PET-MAD relaxed 56 starts, and then 32 changes to the lowest. Another learned potential relaxed the lowest again. DFT relaxed 3 of the proposed structures.", "reaction": "CH4(g) → C* + 2 H2(g)", "its_energy_eV": {"covered": {"rev-vdW-DF2": 1.82, "r²SCAN+rVV10": 1.89, "optB88-vdW": 1.86, "RPBE": 2.08, "range": "0.26 eV, 14% of their mean size (0.07 eV without RPBE)", "signs": "agree"}, "clean": {"rev-vdW-DF2": 1.39, "r²SCAN+rVV10": 1.4, "optB88-vdW": 1.47, "RPBE": 1.76}}, "rise_from_the_clean_face_eV": {"rev-vdW-DF2": 0.43, "r²SCAN+rVV10": 0.49, "optB88-vdW": 0.39, "RPBE": 0.31, "range": "0.18 eV, 44% of their mean size (0.10 eV without RPBE)", "signs": "agree"}, "in_rev-vdW-DF2": {"bonded": "C to 3 Rh", "bonded_on_the_clean_face": "C to 3 Rh", "bonds_to_the_slab_Å": {"C1–Rh(s)": [1.88, 1.89, 1.89]}, "bader_charge_e": -0.37, "work_function_eV": {"the_layer_alone": 5.8, "with_it": 5.96}, "wavenumbers_cm-1": "490 505 573", "to_the_nearest_spectators_Å": ["C1–N(l) 4.12", "C1–N(l) 4.55", "C1–N(l) 4.71"], "structure_Å": "C1 0.00 0.00 0.96; Rh(s) -1.40 -0.81 -0.03; Rh(s) 1.42 -0.76 -0.03; Rh(s) 0.02 1.60 -0.03; N(l) 1.35 -3.89 1.17; N(l) 0.00 4.55 1.09; N(l) 4.08 2.37 1.03"}, "run_times": ["a search for a fragment's layers with the learned potential PET-MAD (84 atoms): 974 s on 16 vCPUs (AMD EPYC).", "anneals by molecular dynamics, and relaxations with a learned potential, and not DFT (68 atoms): 95 s on one shared H100.", "relaxations with a learned potential, and not DFT, 2 runs (68 to 69 atoms): 1 s each on one shared H100.", "rev-vdW-DF2 relaxation of a slab in our DFT code, 8 runs (68 to 69 atoms): 28 to 112 s each on 16 vCPUs (AMD EPYC, Intel Xeon).", "rev-vdW-DF2 single point on a slab in our DFT code, with a search for lower electronic states, 4 runs (68 to 69 atoms): 43 to 679 s each on 16 vCPUs (AMD EPYC, Intel Xeon).", "a search for a fragment's poses with the learned potential PET-MAD (65 atoms): 41 s on 16 vCPUs (AMD EPYC).", "a search for a fragment's poses among spectators with the learned potential PET-MAD (69 atoms): 103 s on 16 vCPUs (AMD EPYC).", "r²SCAN+rVV10 single point on a slab in our DFT code, with a search for lower electronic states, 2 runs (68 to 69 atoms): 121 to 360 s each on 16 vCPUs (AMD EPYC, Intel Xeon).", "optB88-vdW single point on a slab in our DFT code, with a search for lower electronic states, 2 runs (68 to 69 atoms): 124 to 140 s each on 16 vCPUs (Intel Xeon).", "RPBE single point on a slab in our DFT code, with a search for lower electronic states, 2 runs (68 to 69 atoms): 97 to 118 s each on 16 vCPUs (Intel Xeon).", "rev-vdW-DF2 force constants of an adsorbate by finite differences in our DFT code (69 atoms): 83 s on 16 vCPUs (AMD EPYC)."]}